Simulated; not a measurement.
{"formula": "CdCN2", "space_group": "R-3m", "property": "surface energy and band edges", "of": {"face": "(1 1 -2 0)", "termination": "CdCN2, with CdCN2 at 1.77 Å beneath it as cut"}, "method": {"name": "r²SCAN on a slab, with HSE06 for the band edges that are marked so", "program": "dft", "known_error": "In our tests on ten faces, ionisation energies were on average 0.4 eV off in HSE06 and 0.8 in r²SCAN, and up to 1.1 and 1.7 too low (MgO), and seven faces' affinities 0.3 and 0.4 eV off on average, and up to 0.9 and 1.2; the surface energy is untested."}, "notes": ["The band edges are the crystal's own, and leave out the face's states in the gap.", "The cut breaks 13.4 Cd–N (2.37 Å) bonds per nm², for the two new faces together.", "The slab is bare and stoichiometric. A learned potential (PET-OMat) chose its cut and starting positions, from which r²SCAN relaxed it, with its middle held. A reconstruction may have been missed.", "The remaining notes are on the crystal's structure and ground state.", "The gap in r²SCAN is typically 20 to 30% too narrow, by our tests."], "structure": {"cell": {"a": 3.547, "c": 14.548}, "sites": [["Cd", "3a", 0, 0, 0], ["C", "3b", 0, 0, 0.5], ["N", "6c", 0, 0, 0.4156]], "relaxed_in": "r²SCAN", "starting_structure": "a measured one from the Crystallography Open Database", "slab": {"atoms": 40, "thickness_A": 17.7, "surface_cell": {"a": 5.26, "b": 6.14, "gamma": 112.9}}}, "values": {"surface_energy_J_per_m2": 0.57, "ionisation_energy_eV": 5.08, "electron_affinity_eV": 2.3, "ionisation_energy_hse06_eV": 5.53, "electron_affinity_hse06_eV": 1.9, "gap_at_face_eV": 2.56, "empty_surface_states_below_conduction_bottom_eV": 0.22, "tensile_surface_stress_averaged_over_directions_N_per_m": 0.6, "outer_atoms_move_out_from_slab_middle_A": {"N": -0.04, "Cd": -0.16, "C": -0.02}}, "ground_state": {"method": "r²SCAN", "program": "dft", "energy_above_hull_meV_per_atom": 0, "magnetic_order": "none"}, "run_times": {"this_property": ["The learned potential PET-OMat, first guess at the structure, which DFT may not use (4 atoms): 9 s on 4 vCPUs (Intel Xeon).", "The learned potential PET-OMat, screening and relaxations of candidate slabs, 3 runs (at most 128 atoms): from 58 s (1 face) to 3.8 min (14 faces) on 16 vCPUs (Intel Xeon), summing to 5.8 min.", "r²SCAN relaxation in a fixed cell, 6 runs (cell with vacuum): from 22 s (40 atoms, 12 k-points, 3 steps) to 66 s (28 atoms, 12 k-points, 5 steps) on 16 vCPUs, summing to 3.6 min.", "r²SCAN single point, 9 runs: from 3 s (4 atoms, 216 k-points) to 23 s (28 atoms, 24 k-points, cell with vacuum) on 4 vCPUs, summing to 1.7 min.", "r²SCAN single point, 3 runs (cell with vacuum): from 8 s (32 atoms, 24 k-points) to 24 s (40 atoms, 16 k-points) on 16 vCPUs, summing to 44 s.", "r²SCAN single point with band energies, 3 runs (cell with vacuum): from 24 s (40 atoms, 24 k-points, bands at 28 k-points) to 47 s (40 atoms, 16 k-points, bands at 29 k-points) on 16 vCPUs, summing to 1.8 min.", "r²SCAN single point with band energies (4 atoms, 196 k-points, bands at 1 k-point): 2 s on 4 vCPUs (AMD EPYC).", "HSE06 single point with band energies (4 atoms, 196 k-points, bands at 2 k-points): 8 s on 16 vCPUs (AMD EPYC).", "HSE06 single point, 3 runs (cell with vacuum): from 1.7 min (24 atoms, 12 k-points) to 1.7 min (28 atoms, 8 k-points) on 16 vCPUs, summing to 5.2 min.", "Together these used 4.7 vCPU-hours.", "These runs were for 3 cuts of its faces together."]}}